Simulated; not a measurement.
{"formula": "C12H19Cl2N3OPd", "space_group": "P-1", "property": "electric field gradients and quadrupole couplings", "method": {"name": "r²SCAN+rVV10", "program": "dft", "known_error": "In our tests on 74 crystals, 83 quadrupole couplings of various elements lay typically 10% from the measured ones, and within 25% four times in five, though small ones can be far off."}, "notes": ["The gradients are for atoms at rest. Vzz is the tensor's principal value of largest size. A coupling is the size of eQVzz/h, for the isotope's tabulated quadrupole moment Q (Stone, IAEA, INDC(NDS)-0833, 2021). A site's number counts its element's sites in the structure's order.", "Our tests had no ²H, and no ¹⁴N in a molecule. Where water or a CH₃, NH₃ or NH₄ group turns, a measured coupling is an average, and can be far smaller.", "The remaining notes are on the crystal's structure and ground state.", "In a crystal of molecules, the gap in r²SCAN+rVV10 was typically 35 to 45% narrower than by G₀W₀ in our tests."], "caution": "Some of these results are doubtful; see the notes after them.", "structure": {"cell": {"a": 8.693, "b": 8.842, "c": 11.066, "alpha": 69.69, "beta": 79.36, "gamma": 69.45}, "sites": [["N", "2i", 0.0028, 0.1793, 0.106], ["N", "2i", 0.1601, 0.6006, 0.0186], ["N", "2i", 0.4683, 0.2532, 0.3657], ["H", "2i", -0.0342, 0.2667, 0.3165], ["H", "2i", 0.0174, 0.4624, 0.8254], ["H", "2i", 0.043, 0.9825, 0.7177], ["H", "2i", 0.0824, 0.8494, 0.1333], ["H", "2i", 0.1309, 0.693, 0.3645], ["H", "2i", 0.1276, 0.2677, 0.5156], ["H", "2i", 0.1275, 0.9082, 0.4756], ["H", "2i", 0.206, 0.3988, 0.5649], ["H", "2i", 0.2279, 0.1766, 0.9833], ["H", "2i", 0.2655, 0.9014, 0.1111], ["H", "2i", 0.2776, 0.1051, 0.2264], ["H", "2i", 0.2691, 0.3803, 0.1596], ["H", "2i", 0.3077, 0.6179, 0.2687], ["H", "2i", 0.2745, 0.1749, 0.6365], ["H", "2i", 0.3059, 0.967, 0.46], ["H", "2i", 0.364, 0.3937, 1.0009], ["H", "2i", 0.3936, 0.5152, 0.0885], ["H", "2i", 0.3809, 0.6686, 0.4562], ["H", "2i", 0.4424, 0.7984, 0.3076], ["Pd", "2i", 0.3392, 0.7381, 0.7736], ["C", "2i", 0.0052, 0.6229, 0.0815], ["C", "2i", 0.0666, 0.0368, 0.2195], ["C", "2i", 0.098, 0.2387, 0.9969], ["C", "2i", 0.1637, 0.8771, 0.1815], ["C", "2i", 0.1557, 0.7214, 0.9035], ["C", "2i", 0.1703, 0.0817, 0.2909], ["C", "2i", 0.2326, 0.7285, 0.299], ["C", "2i", 0.2346, 0.2773, 0.5471], ["C", "2i", 0.233, 0.9324, 0.4093], ["C", "2i", 0.3062, 0.4641, 0.0697], ["C", "2i", 0.335, 0.7743, 0.3708], ["C", "2i", 0.3645, 0.264, 0.4464], ["O", "2i", 0.0833, 0.2335, 0.3248], ["Cl", "2i", 0.2972, 0.5294, 0.7146], ["Cl", "2i", 0.3783, 0.9401, 0.8421]], "relaxed_in": "r²SCAN+rVV10", "starting_structure": "a measured one from the Crystallography Open Database"}, "values": {"sites": {"N1": {"Vzz_1e21_V_per_m2": -4.93, "asymmetry": 0.13, "isotope": "14N", "quadrupole_coupling_size_MHz": 2.44, "highest_NQR_line_MHz": 1.91}, "N2": {"Vzz_1e21_V_per_m2": -5.08, "asymmetry": 0.06, "isotope": "14N", "quadrupole_coupling_size_MHz": 2.51, "highest_NQR_line_MHz": 1.92}, "N3": {"Vzz_1e21_V_per_m2": -4.72, "asymmetry": 0.05, "isotope": "14N", "quadrupole_coupling_size_MHz": 2.33, "highest_NQR_line_MHz": 1.78}, "H1": {"Vzz_1e21_V_per_m2": 3.93, "asymmetry": 0.15, "isotope": "2H", "quadrupole_coupling_size_MHz": 0.271, "highest_NQR_line_MHz": 0.213}, "H2": {"Vzz_1e21_V_per_m2": 2.91, "asymmetry": 0.08, "isotope": "2H", "quadrupole_coupling_size_MHz": 0.201, "highest_NQR_line_MHz": 0.155}, "H3": {"Vzz_1e21_V_per_m2": 2.56, "asymmetry": 0.06, "isotope": "2H", "quadrupole_coupling_size_MHz": 0.177, "highest_NQR_line_MHz": 0.136}, "H4": {"Vzz_1e21_V_per_m2": 2.73, "asymmetry": 0.03, "isotope": "2H", "quadrupole_coupling_size_MHz": 0.189, "highest_NQR_line_MHz": 0.143}, "H5": {"Vzz_1e21_V_per_m2": 2.74, "asymmetry": 0.02, "isotope": "2H", "quadrupole_coupling_size_MHz": 0.189, "highest_NQR_line_MHz": 0.142}, "H6": {"Vzz_1e21_V_per_m2": 2.7, "asymmetry": 0.03, "isotope": "2H", "quadrupole_coupling_size_MHz": 0.186, "highest_NQR_line_MHz": 0.141}, "H7": {"Vzz_1e21_V_per_m2": 2.69, "asymmetry": 0.01, "isotope": "2H", "quadrupole_coupling_size_MHz": 0.186, "highest_NQR_line_MHz": 0.14}, "H8": {"Vzz_1e21_V_per_m2": 2.71, "asymmetry": 0.05, "isotope": "2H", "quadrupole_coupling_size_MHz": 0.187, "highest_NQR_line_MHz": 0.143}, "H9": {"Vzz_1e21_V_per_m2": 2.96, "asymmetry": 0.1, "isotope": "2H", "quadrupole_coupling_size_MHz": 0.204, "highest_NQR_line_MHz": 0.159}, "H10": {"Vzz_1e21_V_per_m2": 2.67, "asymmetry": 0.05, "isotope": "2H", "quadrupole_coupling_size_MHz": 0.184, "highest_NQR_line_MHz": 0.14}, "H11": {"Vzz_1e21_V_per_m2": 2.51, "asymmetry": 0.07, "isotope": "2H", "quadrupole_coupling_size_MHz": 0.174, "highest_NQR_line_MHz": 0.133}, "H12": {"Vzz_1e21_V_per_m2": 2.72, "asymmetry": 0.08, "isotope": "2H", "quadrupole_coupling_size_MHz": 0.188, "highest_NQR_line_MHz": 0.145}, "H13": {"Vzz_1e21_V_per_m2": 2.77, "asymmetry": 0.02, "isotope": "2H", "quadrupole_coupling_size_MHz": 0.191, "highest_NQR_line_MHz": 0.145}, "H14": {"Vzz_1e21_V_per_m2": 2.54, "asymmetry": 0.04, "isotope": "2H", "quadrupole_coupling_size_MHz": 0.176, "highest_NQR_line_MHz": 0.134}, "H15": {"Vzz_1e21_V_per_m2": 2.78, "asymmetry": 0.02, "isotope": "2H", "quadrupole_coupling_size_MHz": 0.192, "highest_NQR_line_MHz": 0.145}, "H16": {"Vzz_1e21_V_per_m2": 2.74, "asymmetry": 0.06, "isotope": "2H", "quadrupole_coupling_size_MHz": 0.189, "highest_NQR_line_MHz": 0.145}, "H17": {"Vzz_1e21_V_per_m2": 2.74, "asymmetry": 0.07, "isotope": "2H", "quadrupole_coupling_size_MHz": 0.189, "highest_NQR_line_MHz": 0.145}, "H18": {"Vzz_1e21_V_per_m2": 2.73, "asymmetry": 0.03, "isotope": "2H", "quadrupole_coupling_size_MHz": 0.189, "highest_NQR_line_MHz": 0.143}, "H19": {"Vzz_1e21_V_per_m2": 2.68, "asymmetry": 0.02, "isotope": "2H", "quadrupole_coupling_size_MHz": 0.186, "highest_NQR_line_MHz": 0.14}, "Pd": {"Vzz_1e21_V_per_m2": null}, "C1": {"Vzz_1e21_V_per_m2": -2.52, "asymmetry": 0.47}, "C2": {"Vzz_1e21_V_per_m2": 3.52, "asymmetry": 0.06}, "C3": {"Vzz_1e21_V_per_m2": -2.38, "asymmetry": 0.62}, "C4": {"Vzz_1e21_V_per_m2": 0.99, "asymmetry": 0.58}, "C5": {"Vzz_1e21_V_per_m2": -2.63, "asymmetry": 0.26}, "C6": {"Vzz_1e21_V_per_m2": 3.73, "asymmetry": 0.21}, "C7": {"Vzz_1e21_V_per_m2": -0.51, "asymmetry": 0.83}, "C8": {"Vzz_1e21_V_per_m2": 2.37, "asymmetry": 0.13}, "C9": {"Vzz_1e21_V_per_m2": 0.44, "asymmetry": 0.71}, "C10": {"Vzz_1e21_V_per_m2": 3.73, "asymmetry": 0.11}, "C11": {"Vzz_1e21_V_per_m2": -0.8, "asymmetry": 0.81}, "C12": {"Vzz_1e21_V_per_m2": -3.95, "asymmetry": 0.04}, "O": {"Vzz_1e21_V_per_m2": -16.7, "asymmetry": 0.96, "isotope": "17O", "quadrupole_coupling_size_MHz": 10.3, "highest_NQR_line_MHz": 2.75}, "Cl1": {"Vzz_1e21_V_per_m2": 18.4, "asymmetry": 0.29, "Vzz_axis": "towards a neighbouring Pd", "isotope": "35Cl", "quadrupole_coupling_size_MHz": 36.4, "highest_NQR_line_MHz": 18.4}, "Cl2": {"Vzz_1e21_V_per_m2": 19.5, "asymmetry": 0.21, "Vzz_axis": "towards a neighbouring Pd", "isotope": "35Cl", "quadrupole_coupling_size_MHz": 38.4, "highest_NQR_line_MHz": 19.4}}}, "ground_state": {"method": "r²SCAN+rVV10", "program": "dft", "energy_above_hull_meV_per_atom": 192, "magnetic_order": "none"}, "notes_on_the_results": {"notes": ["In 10²¹ V/m², Vzz comes out as −6.61 (asymmetry 0.65) at Pd. That isn't given as a value, since it's what is left of large parts that cancel, on which our codes have disagreed.", "By Löwdin's projections, Cl1's p orbital along the axis of Vzz holds 1.64 electrons, and the two across it 1.94 each on average; Cl2's p orbital along the axis of Vzz holds 1.63 electrons, and the two across it 1.96 each on average. These counts move charge from anions to cations, so they compare only between sites with like neighbours, and to about 0.03 electron. In our tests such counts followed large changes of a gradient, but not always those of about 10%.", "Where the asymmetry is near 1, Vzz's sign and axis say little.", "The remaining notes are on the crystal's structure and ground state.", "Its volume ends 7% smaller than in the measured structure from which it began. The calculation leaves out thermal and zero-point expansion."]}, "run_times": {"this_property": ["r²SCAN+rVV10 single point with electric field gradients (76 atoms, 60 k-points): 91 s on 16 vCPUs (Intel Xeon).", "r²SCAN+rVV10 single point (76 atoms, 60 k-points): 48 s on 16 vCPUs (AMD EPYC).", "Together these used 37 vCPU-minutes."]}}